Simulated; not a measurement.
{"formula": "K4Al3Si3O12", "space_group": "P-43n", "property": "lattice thermal conductivity", "of": {"temperature_K": 600}, "method": {"name": "the phonons' Boltzmann equation with three-phonon, four-phonon and isotope scattering but none by electrons or spins, and wave-like tunnelling between branches, on forces from r²SCAN", "program": "The DFT code, phono3py 4.13 and FourPhonon 1.3, with our own scripts for the force constants", "known_error": "In our test of r²SCAN near 300 K on 7 crystals with such strongly damped phonons, it was typically a factor of 1.4 from the measured value, and mostly too low. None of those was a metal or a magnet, or held hydrogen."}, "notes": ["The crystal is taken as perfectly ordered, and any mixing of its elements on one kind of site, as in a solid solution, would usually lower the conductivity, and greatly if their masses differ widely.", "The conductivity is a mean over directions, for the perfect lattice as it is at 0 K, whether or not that survives to this temperature.", "The force constants were fitted to the forces in 32 randomly displaced supercells, without the long-range forces of Born charges, which need a gap.", "The forces are those of the ferromagnetic state that was calculated, at 0 K. Heat that the spins carry is left out, and so is their scattering of phonons. That scattering would lower the lattice's part, above all where the spins are disordered.", "In r²SCAN the crystal has no gap, or one of under 0.1 eV. Heat that electrons carry, which is most of a good metal's, is left out, and so is their scattering of phonons. In our test, InAs, InSb and black phosphorus, whose calculated gaps are under 0.1 eV, came within 13% of their measured conductivities. Cu, TiC and θ-TaN came within 15% of the lattice's part in published calculations that have that scattering, but W was 4 times as high. Al was about 2 to 3.5 times as high as published even without it. TiN, HfN, TaC and NbC, which were checked for their high values, were 4 to 9 times as high as published lattice parts.", "The strongest bonds set the cubic forces' share, which says little of a loosely held atom.", "The carriers' medians are weighted by the heat that each mode carries, and that of the free path needn't be the product of the other two. These medians follow whichever modes still carry the heat, so more scattering can raise them.", "Branches are counted from the lowest at each wavevector.", "The phonons' mesh has 125 wavevectors, and a listed mode's share of the heat is that of all its equivalent wavevectors together. The modes nearest Γ also stand for the longer waves that the mesh misses, so their shares, and those of the lowest frequencies, depend on the mesh. The four-phonon rates are sampled at random, so the lifetime and share of a mode that is scattered mostly that way can be far off.", "Tunnelling between branches is in the conductivity, and is left out of the shares of the heat and of the medians.", "The heat capacity and the diffusivity too are the vibrations' alone.", "The supercells' electrons are smeared by 0.2 eV, which weakens any anomaly that comes from the Fermi surface.", "Wavevectors q are in the reciprocal axes of the conventional cell.", "The remaining notes are on the crystal's structure and ground state.", "Without a U, r²SCAN can turn an insulating oxide or halide with moments into a metal.", "r²SCAN can give a metal moments that are too large, or that the real one lacks, and can choose the wrong order."], "caution": "Some of these results are doubtful; see the notes after them.", "structure": {"cell": {"a": 9.272}, "sites": [["K", "8e", 0.1849, 0.1849, 0.1849], ["Al", "6c", 0.25, 0.5, 0], ["Si", "6d", 0.25, 0, 0.5], ["O", "24i", 0.0227, 0.3558, 0.6536]], "relaxed_in": "r²SCAN", "starting_structure": "a calculated one from the Materials Project"}, "values": {"conductivity_W_per_m_K": 1.4, "isotopically_pure_conductivity_W_per_m_K": 1.4, "conductivity_in_100_nm_grains_W_per_m_K": 1.3, "frequency_below_which_heat_is_carried_in_100_nm_grains_cm-1": {"50%": 65, "90%": 486}, "percent_of_heat_by_the_lowest_three_branches_in_100_nm_grains": 56, "lattice_thermal_diffusivity_mm2_per_s": 0.7, "isochoric_heat_capacity_MJ_per_m3_K": 2.02, "heat_carriers": {"median_free_path_nm": 7.8, "median_speed_km_per_s": 3.3, "median_lifetime_ps": 2.0, "percent_of_heat_capacity_that_carries_half_the_heat": 0.73}, "frequency_below_which_heat_is_carried_cm-1": {"50%": 60, "90%": 472}, "percent_of_heat_by_frequency_cm-1": {"0 to 100": 65, "100 to 200": 10, "200 to 300": 5, "300 to 400": 6, "400 to 500": 7, "500 to 600": 4, "over 600": 4}, "percent_of_heat_by_branch": {"1": 27, "2": 23, "3": 10, "4": 1, "5": 0, "6": 0, "7 to 132": 38}, "modes_that_carry_the_most_heat": [{"branch": 1, "at": "q = (1/5, 1/5, 0)", "equivalent_wavevectors": 12, "frequency_cm-1": 36, "speed_km_per_s": 3.4, "lifetime_ps": 9.1, "percent_of_heat": 11.2}, {"branch": 1, "at": "q = (1/5, 0, 0)", "equivalent_wavevectors": 6, "frequency_cm-1": 31, "speed_km_per_s": 4.2, "lifetime_ps": 7.4, "percent_of_heat": 8.0}, {"branch": 2, "at": "q = (1/5, 0, 0)", "equivalent_wavevectors": 6, "frequency_cm-1": 31, "speed_km_per_s": 4.2, "lifetime_ps": 7.4, "percent_of_heat": 8.0}, {"branch": 2, "at": "q = (2/5, 1/5, 0)", "equivalent_wavevectors": 24, "frequency_cm-1": 60, "speed_km_per_s": 3.3, "lifetime_ps": 3.3, "percent_of_heat": 5.8}, {"branch": 3, "at": "q = (1/5, 0, 0)", "equivalent_wavevectors": 6, "frequency_cm-1": 44, "speed_km_per_s": 5.1, "lifetime_ps": 2.0, "percent_of_heat": 3.3}, {"branch": 1, "at": "q = (1/5, 1/5, 1/5)", "equivalent_wavevectors": 8, "frequency_cm-1": 47, "speed_km_per_s": 3.5, "lifetime_ps": 4.3, "percent_of_heat": 3.3}, {"branch": 2, "at": "q = (1/5, 1/5, 1/5)", "equivalent_wavevectors": 8, "frequency_cm-1": 47, "speed_km_per_s": 3.5, "lifetime_ps": 4.3, "percent_of_heat": 3.3}, {"branch": 3, "at": "q = (1/5, 1/5, 0)", "equivalent_wavevectors": 12, "frequency_cm-1": 60, "speed_km_per_s": 3.8, "lifetime_ps": 2.1, "percent_of_heat": 3.2}], "heat_capacity_weighted_anharmonic_linewidth_percent_of_frequency": 7.0, "that_linewidth_without_four_phonon_scattering_percent": 4.3, "cubic_forces_at_classical_thermal_displacements_percent_of_harmonic": 21, "four_phonon_percent_of_heat_carrying_phonons_scattering": 18, "tunnelling_percent_of_conductivity": 47}, "ground_state": {"method": "r²SCAN", "program": "dft", "energy_above_hull_meV_per_atom": 16, "magnetic_order": "ferromagnetic", "kind_of_order_is_decided_in_this_method": false}, "notes_on_the_results": {"notes": ["The conductivity would be 14% higher without four-phonon scattering, and unchanged in the relaxation-time approximation.", "Our own correction for the longest sound waves, which phono3py's mesh samples poorly, gives 9% of the conductivity.", "The grains' walls are taken to scatter every phonon. The conductivity in grains includes 0.66 W/(m K) of tunnelling, which was calculated again with the walls' scattering added to the modes' widths.", "Tunnelling isn't calculated again for the mean values without four-phonon scattering and with one isotope of each element, but is held at 0.66 W/(m K).", "By the fitted force constants, the lowest optical mode at Γ is 77 cm⁻¹, with 91% of its kinetic energy on K; and the lowest mode of the waves that double the cell, at M, is 58 cm⁻¹, with 58% of its kinetic energy on K and 28% on O. A mode can be low because its atoms are heavy, so these shares needn't show which atom is held most loosely.", "At 600 K its phonons are strongly damped. Heat then also shifts their frequencies, which is left out, and can change the value by a third or more.", "A separate calculation of its harmonic spectrum, by frozen waves, found no imaginary mode at its own wavevectors.", "The remaining notes are on the crystal's structure and ground state.", "The magnetic order is undecided, since a rougher run with opposed spins, which are slight within the atomic spheres, ended near or below parallel spins and wasn't followed up."]}, "run_times": {"this_property": ["Drawing of randomly displaced supercells: 3 s on 4 vCPUs (AMD EPYC).", "r²SCAN single point, 36 runs (spin-polarised): from 80 s (132 atoms, 2×2×2 k-mesh) to 9.0 min (220 atoms, 18 k-points) on 16 vCPUs, summing to 2.3 h.", "phono3py and FourPhonon, phonon Boltzmann transport with three-phonon scattering and randomly sampled four-phonon processes, after a fit of force constants to given forces (44 atoms, 125 three-phonon q-points): 3.0 min on 16 vCPUs (AMD EPYC).", "Together these used 37 vCPU-hours."]}}